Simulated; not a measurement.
{"formula": "YbCuSb", "space_group": "P6_3/mmc", "property": "plasma frequency and Fermi velocity", "method": {"name": "r²SCAN", "program": "The DFT code and BoltzTraP2 26.3.1", "known_error": "In our tests on 28 metals, its plasma frequencies missed the measured ones by 13% in the median and were mostly too high, most of all in the magnets Fe and FeSn, at 1.7 and 2.6 times the measured."}, "notes": ["BoltzTraP2 interpolated the bands from 135 irreducible k-points. The sums over the Fermi surface are at 300 K, without spin–orbit coupling. The plasma frequency is Drude's, unscreened. All electrons are taken to have one mean free path λ, which isn't calculated. Correlations that make electrons heavier are left out.", "The remaining notes are on the crystal's structure and ground state.", "r²SCAN binds trivalent Yb too weakly, by about 0.6 eV for each Yb atom beyond its usual error, and divalent YbCl₂ by 0.4, in our tests against measurement."], "caution": "Some of these results are doubtful; see the notes after them.", "values": {"plasma_frequency_eV": 2.02, "rms_fermi_velocity_1e5_m_per_s": 4.07, "resistivity_times_mean_free_path_1e-16_ohm_m2": 54.5, "lowest_plasma_frequency_eV": 1.03, "highest_plasma_frequency_eV": 2.37, "resistivity_times_mean_free_path_along_best_axis_1e-16_ohm_m2": 41.9, "resistivity_times_mean_free_path_along_worst_axis_1e-16_ohm_m2": 137}, "structure": {"cell": {"a": 4.425, "c": 7.892}, "sites": [["Yb", "2a", 0, 0, 0], ["Cu", "2c", "1/3", "2/3", 0.25], ["Sb", "2d", "1/3", "2/3", 0.75]], "relaxed_in": "r²SCAN", "starting_structure": "a calculated one from the Materials Project"}, "ground_state": {"method": "r²SCAN", "program": "dft", "energy_above_hull_meV_per_atom": 0, "magnetic_order": "none"}, "notes_on_the_results": {"notes": ["The plasma frequency is 2.37 eV in the ab plane and 1.03 along c, with a root mean square of 2.02. On their own k-mesh, these sums have 0.21 states per eV and atom at the Fermi level.", "The resistivity times λ is 41.9 × 10⁻¹⁶ Ω m² in the ab plane and 137 along c, with a harmonic mean of 54.5.", "r²SCAN puts ytterbium's filled 4f states too high, so the real crystal may be a semiconductor, with no Fermi surface.", "The remaining notes are on the crystal's structure and ground state.", "r²SCAN puts ytterbium's filled 4f states too high, which often closes a gap. In that functional the crystal's electrons nearly fill whole bands, so the real one may well be a semiconductor.", "Spin–orbit coupling takes the ground state's density of states at the Fermi level from 0.25 to 1.57 per eV per atom. So large a change may come from a sharp peak, and is then unreliable."]}, "run_times": {"this_property": ["r²SCAN single point with band energies, 2 runs (6 atoms, 405 k-points): 19 s (bands at 64 k-points) and 25 s (bands at 135 k-points) on 4 vCPUs (AMD EPYC).", "r²SCAN single point with band energies (6 atoms, 405 k-points, bands at 320 k-points): 16 s on 16 vCPUs (AMD EPYC).", "BoltzTraP2, band interpolation and Boltzmann transport, 2 runs (6 atoms, 16 bands): 11 s (64 irreducible k-points) and 14 s (135 irreducible k-points) on 4 vCPUs (Intel Xeon).", "Together these used 8.9 vCPU-minutes."]}}